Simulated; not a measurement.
{"formula": "NH4Y(C2O4)(SO4)·H2O", "space_group": "P2_1/c", "property": "relaxed structure and formation energy", "method": {"name": "r²SCAN+rVV10", "program": "dft", "known_error": "On molecular and organic crystals with hydrogen in our tests, none with a Hubbard U, it put 14 formation energies 0.1 eV per atom below their measured enthalpies, and made volumes 5% too small, on average. Its competing phases and elements may have used any of our builds. Put on one zero, their energies agreed within 0.13 meV per atom in nine of ten, but about one magnetic run in fifty ended in another state."}, "notes": ["A learned potential took the relaxation's first steps, and DFT finished it. No distortion of lower symmetry was looked for, except any that an order of spins or orbitals brings, so the crystal may be unstable against one.", "The hull is built from a list of measured and predicted phases of these elements, in the same method. Most of those were relaxed by a learned potential and then loosely by DFT, which in a few left the potential's cell as it was.", "In our tests the cohesive energies of 22 transition metals missed by 0.4 eV per atom on average, and a compound carries its elements' errors in proportion.", "The formation energy leaves out zero-point energy, which matters with so much hydrogen, and in our tests those of compounds rich in N–H bonds lay 0.06 to 0.19 eV per atom below their measured enthalpies.", "A label such as H1 counts that element's sites, in the structure's order.", "Our list of phases has no other structure of this formula, so none was compared.", "The gap in r²SCAN+rVV10 is typically 20 to 30% too narrow, by our tests."], "structure": {"cell": {"a": 6.527, "b": 8.508, "c": 14.567, "beta": 113.03}, "sites": [["N", "4e", 0.0379, 0.156, 0.3061], ["H", "4e", 0.0403, 0.0309, 0.9253], ["H", "4e", 0.0349, 0.5932, 0.258], ["H", "4e", 0.0838, 0.6884, 0.1685], ["H", "4e", 0.1139, 0.2489, 0.7896], ["H", "4e", 0.1524, 0.086, 0.3586], ["H", "4e", 0.2771, 0.0277, 0.9242], ["Y", "4e", 0.3309, 0.244, 0.5875], ["C", "4e", 0.365, 0.531, 0.7334], ["C", "4e", 0.4138, 0.036, 0.7793], ["S", "4e", 0.2671, 0.6669, 0.0268], ["O", "4e", 0.0522, 0.7384, 0.963], ["O", "4e", 0.1844, 0.0832, 0.9528], ["O", "4e", 0.2155, 0.0523, 0.1711], ["O", "4e", 0.2558, 0.0051, 0.5062], ["O", "4e", 0.266, 0.1262, 0.7236], ["O", "4e", 0.3134, 0.6939, 0.1329], ["O", "4e", 0.3499, 0.6076, 0.8038], ["O", "4e", 0.3968, 0.5528, 0.3452], ["O", "4e", 0.4461, 0.7392, 1.0032]], "relaxed_in": "r²SCAN+rVV10", "before_relaxation": {"source": "a calculated one from the Materials Project", "space_group": "P2_1/c", "cell": {"a": 6.589, "b": 8.74, "c": 15.027, "beta": 111.99}, "sites": [["N", "4e", 0.0319, 0.1629, 0.3051], ["H", "4e", 0.0543, 0.0385, 0.9346], ["H", "4e", 0.0546, 0.6163, 0.2612], ["H", "4e", 0.0798, 0.6943, 0.1635], ["H", "4e", 0.1188, 0.2451, 0.7945], ["H", "4e", 0.1376, 0.0814, 0.3473], ["H", "4e", 0.2877, 0.0307, 0.9307], ["Y", "4e", 0.3391, 0.2357, 0.5917], ["C", "4e", 0.3657, 0.523, 0.7325], ["C", "4e", 0.4128, 0.0291, 0.7792], ["S", "4e", 0.2575, 0.665, 0.022], ["O", "4e", 0.041, 0.7285, 0.9595], ["O", "4e", 0.1985, 0.0877, 0.9598], ["O", "4e", 0.2194, 0.0607, 0.1728], ["O", "4e", 0.2559, 0.0051, 0.5083], ["O", "4e", 0.2701, 0.1203, 0.7255], ["O", "4e", 0.3027, 0.7016, 0.1238], ["O", "4e", 0.347, 0.6003, 0.8001], ["O", "4e", 0.3886, 0.559, 0.3422], ["O", "4e", 0.4292, 0.7348, 0.993]]}}, "values": {"formation_energy_eV_per_atom": -1.518, "energy_above_hull_meV_per_atom": 12, "cohesive_energy_eV_per_atom": 4.88, "band_gap_eV": 3.91, "gap_is_direct": true, "least_direct_gap_eV": 3.91, "density_g_per_cm3": 2.76, "volume_Å3_per_atom": 9.31, "magnetic_order": "none", "dimensions_of_bonding": 3, "is_polar": false, "nearest_neighbours_Å": {"H–O": 0.97, "N–H": 1.02, "C–O": 1.25, "S–O": 1.47, "Y–O": 2.31}, "neighbours": {"N": "4 H (1 at 1.02, 2 at 1.03 and 1 at 1.04 Å)", "H1 and H6": "1 O at 0.97 to 0.98 Å, facing 1 O at 1.76 to 1.85 Å (O–H···O 158 to 166°)", "H2 and H5": "1 N at 1.02 to 1.03 Å, facing 1 O at 2.10 to 2.23 Å (N–H···O 128 to 143°)", "H3 and H4": "1 N at 1.03 to 1.04 Å, facing 1 O at 1.77 to 1.94 Å (N–H···O 159 to 165°)", "Y": "8 O at 2.31 to 2.40 Å", "C1 and C2": "2 O at 1.25 to 1.26 Å (126 to 127° apart) and 1 C at 1.53 Å", "S": "4 O (1 at 1.47, 2 at 1.48 and 1 at 1.49 Å)", "O1, O4 and O9": "1 S at 1.48 to 1.49 Å and 1 Y at 2.31 to 2.32 Å", "O2": "2 H at 0.97 and 0.98 Å (105° apart) and 1 Y at 2.34 Å", "O3, O5, O7 and O8": "1 C at 1.25 to 1.26 Å and 1 Y at 2.37 to 2.40 Å", "O6": "1 S at 1.47 Å"}, "lowest_mixture_of_other_formulas": [{"formula": "NH4Y(SO4)2·H2O", "space_group": "P2_1/c", "share_of_atoms": 0.426, "formation_energy_eV_per_atom": -1.612}, {"formula": "NH4HCO3", "space_group": "Pccn", "share_of_atoms": 0.276, "formation_energy_eV_per_atom": -0.965, "structure_is_from": "the Materials Project"}, {"formula": "Y2(CO3)3", "space_group": "I2_13", "share_of_atoms": 0.169, "formation_energy_eV_per_atom": -2.463, "structure_is_by_analogy": true}, {"formula": "Y2(SO4)3·8H2O", "space_group": "C2/c", "share_of_atoms": 0.071, "formation_energy_eV_per_atom": -1.631, "structure_is_from": "the Materials Project"}, {"formula": "CO2", "space_group": "Pa-3", "share_of_atoms": 0.034, "formation_energy_eV_per_atom": -1.384, "structure_is_from": "the Materials Project"}, {"formula": "C", "share_of_atoms": 0.025}], "energy_above_that_mixture_meV_per_atom": 12}, "notes_on_the_results": {"notes": ["Through its 8 O, Y shares corners with 3 S. Through its 4 O, S shares corners with 3 Y. That count leaves out N and C.", "The formation energy is relative to N₂ molecules, H₂ molecules, hcp Y (ferromagnetic in r²SCAN+rVV10, unlike the real metal; the moments lower that metal by about 40 meV per Y atom), graphite, orthorhombic S₈ and O₂ molecules.", "The relaxed crystal is itself among the listed phases, one from the Materials Project, and the Materials Project or the COD lists a sample in its space group.", "No moments survive from a start with parallel spins.", "The band gap is direct, at Γ."]}, "run_times": {"relaxation_and_ground_state": ["The learned potential PET-MAD, first guess at the structure, which DFT may not use (80 atoms): 49 s on 4 vCPUs (AMD EPYC).", "r²SCAN+rVV10 single point (80 atoms, 18 k-points, spin-polarised): 17 s on 16 vCPUs (AMD EPYC).", "r²SCAN+rVV10 relaxation, 2 runs (80 atoms): 24 s (48 k-points, 2 steps) and 38 s (18 k-points, 11 steps) on 16 vCPUs (AMD EPYC).", "r²SCAN+rVV10 single point with band energies, 2 runs (80 atoms, 18 k-points): 14 s (bands at 5 k-points) and 25 s (bands at 42 k-points) on 16 vCPUs (AMD EPYC).", "Together these used 35 vCPU-minutes."]}}